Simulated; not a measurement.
{"formula": "Ga2SeS2", "space_group": "Cc", "property": "relaxed structure and formation energy", "method": {"name": "r²SCAN", "program": "dft", "known_error": "On compounds other than oxides and halides in our tests, it missed measured formation enthalpies by 0.06 eV per atom and volumes by 1.6% on average. Its competing phases and elements may have used any of our builds. Put on one zero, their energies agreed within 0.13 meV per atom in nine of ten, but about one magnetic run in fifty ended in another state."}, "notes": ["A learned potential took the relaxation's first steps, and DFT finished it. No distortion of lower symmetry was looked for, except any that an order of spins or orbitals brings, so the crystal may be unstable against one.", "The hull is built from a list of measured and predicted phases of these elements, in the same method. Most of those were relaxed by a learned potential and then loosely by DFT, which in a few left the potential's cell as it was.", "A label such as Ga1 counts that element's sites, in the structure's order.", "The formation energy is relative to α-Ga, trigonal Se and orthorhombic S₈.", "The gap in r²SCAN is typically 20 to 30% too narrow, by our tests."], "values": {"formation_energy_eV_per_atom": -0.774, "energy_above_hull_meV_per_atom": 2, "cohesive_energy_eV_per_atom": 3.6, "band_gap_eV": 2.22, "gap_is_direct": true, "least_direct_gap_eV": 2.22, "density_g_per_cm3": 4.03, "volume_Å3_per_atom": 23.3, "magnetic_order": "none", "dimensions_of_bonding": 3, "is_polar": true, "nearest_neighbours_Å": {"Ga–S": 2.21, "Ga–Se": 2.43}, "neighbours": {"Ga1": "3 S (1 at 2.21 and 2 at 2.33 Å) and 1 Se at 2.45 Å [GaS₃Se tetrahedron, angles 102 to 118°]", "Ga2": "2 S at 2.21 and 2.32 Å and 2 Se at 2.43 and 2.45 Å [GaS₂Se₂ tetrahedron, angles 101 to 116°]", "Se": "3 Ga (1 at 2.43 and 2 at 2.45 Å)", "S1": "2 Ga at 2.21 Å (107° apart)", "S2": "3 Ga (1 at 2.32 and 2 at 2.33 Å)"}, "shortest_distances_of_other_pairs_Å": {"Ga–Ga": 3.55}, "lowest_mixture_of_other_formulas": [{"formula": "Ga2S3", "space_group": "Cc", "share_of_atoms": 0.667, "formation_energy_eV_per_atom": -0.813, "structure_is_from": "the Materials Project"}, {"formula": "Ga2Se3", "space_group": "Cc", "share_of_atoms": 0.333, "formation_energy_eV_per_atom": -0.704, "structure_is_from": "the Materials Project"}], "energy_above_that_mixture_meV_per_atom": 2}, "structure": {"cell": {"a": 11.375, "b": 6.634, "c": 7.21, "beta": 121.1}, "sites": [["Ga", "4a", 0, 0.0601, 0], ["Ga", "4a", 0.1631, 0.3959, 0.4982], ["Se", "4a", 0.0225, 0.4151, 0.106], ["S", "4a", 0.2011, 0.0909, 0.6407], ["S", "4a", 0.3643, 0.4217, 0.123]], "relaxed_in": "r²SCAN", "before_relaxation": {"source": "a calculated one from the Open Quantum Materials Database", "space_group": "Cc", "cell": {"a": 11.419, "b": 6.656, "c": 7.266, "beta": 121.04}, "sites": [["Ga", "4a", 0, 0.0604, 0], ["Ga", "4a", 0.1634, 0.3965, 0.4982], ["Se", "4a", 0.0195, 0.4181, 0.1048], ["S", "4a", 0.2027, 0.0879, 0.6356], ["S", "4a", 0.3638, 0.4164, 0.1216]]}}, "notes_on_the_results": {"notes": ["Through its 1 Se and 3 S, Ga1 shares corners with 7 Ga (Ga–S/Se–Ga 102 to 112°). Through its 2 Se and 2 S, Ga2 shares corners with 7 Ga (Ga–S/Se–Ga 102 to 112°).", "Another structure of this formula, one built by analogy with a form of Ga₂TeS₂, in space group I4_1md, lies 4 meV per atom below the crystal, which counts as a tie, and its volume is about 7% larger.", "No moments survive from a start with parallel spins.", "The band gap is direct, at Γ."]}, "run_times": {"relaxation_and_ground_state": ["The learned potential PET-MAD, first guess at the structure, which DFT may not use (10 atoms): 10 s on 4 vCPUs (AMD EPYC).", "r²SCAN single point, 2 runs (10 atoms): 18 s (48 k-points, spin-polarised) and 23 s (160 k-points) on 4 vCPUs (AMD EPYC).", "r²SCAN relaxation (10 atoms, 48 k-points, 6 steps): 20 s on 4 vCPUs (AMD EPYC).", "r²SCAN single point with band energies (10 atoms, 48 k-points, bands at 98 k-points): 15 s on 16 vCPUs (AMD EPYC).", "r²SCAN single point with band energies (10 atoms, 48 k-points, bands at 5 k-points): 11 s on 4 vCPUs (AMD EPYC).", "Together these used 9.5 vCPU-minutes."]}}